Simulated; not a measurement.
{"formula": "KInS2", "space_group": "I4/mcm", "property": "elastic stiffness", "method": {"name": "r²SCAN, from the stresses under strains of about 1% with the atoms relaxed, at 0 K", "program": "dft", "known_error": "In our tests of r²SCAN on semiconductors and insulators without moments, the bulk modulus was typically 6% from the measured one (167 crystals), and the shear modulus 4%, mostly too high (57)."}, "notes": ["The constants are the independent ones, in Voigt's notation, with x along a and y in the plane of a and b.", "The first three moduli are a polycrystal's, as Hill's means of Reuss's and Voigt's bounds, and they give the sound speeds and the Debye temperature. The hydrostatic bulk modulus is a single crystal's, in the limit of zero pressure. The minimum conductivity is Cahill's estimate of what vibrations alone would carry in the same solid fully disordered, at high temperature, and isn't the crystal's.", "An elastically stable crystal can still have unstable vibrations.", "The remaining notes are on the crystal's structure and ground state.", "The gap in r²SCAN is typically 20 to 30% too narrow, by our tests."], "caution": "The crystal's structure or ground state is in some doubt; see the notes after the results.", "values": {"bulk_modulus_GPa": 27.6, "shear_modulus_GPa": 16.6, "young_modulus_GPa": 41.6, "poisson_ratio": 0.25, "elastically_stable": true, "elastic_constants_GPa": {"C11": 49.2, "C12": 11.4, "C13": 8.9, "C33": 102, "C44": 11.7, "C66": 11.9}, "density_g_per_cm3": 3.54, "hydrostatic_bulk_modulus_GPa": 26.3, "bulk_modulus_bounds_GPa": [26.3, 28.8], "shear_modulus_bounds_GPa": [14.8, 18.5], "universal_anisotropy_index": 1.3, "bulk_over_shear_modulus": 1.66, "young_moduli_along_x_y_z_GPa": [46.1, 46.1, 99.7], "linear_compressibilities_along_x_y_z_per_TPa": [15.5, 15.5, 7.08], "longitudinal_sound_speed_km_per_s": 3.75, "transverse_sound_speed_km_per_s": 2.17, "mean_sound_speed_km_per_s": 2.41, "debye_temperature_K": 243, "minimum_lattice_thermal_conductivity_W_per_m_K": 0.52}, "structure": {"cell": {"a": 7.809, "c": 6.718}, "sites": [["K", "4a", 0, 0, 0.25], ["In", "4b", 0, 0.5, 0.25], ["S", "8h", 0.1676, 0.6676, 0]], "relaxed_in": "r²SCAN", "starting_structure": "a calculated one from the Materials Cloud three-dimensional crystals database, as copied in the data set Massive Atomic Diversity"}, "ground_state": {"method": "r²SCAN", "program": "dft", "energy_above_hull_meV_per_atom": 25, "magnetic_order": "none"}, "notes_on_the_results": {"notes": ["The remaining notes are on the crystal's structure and ground state.", "The crystal lies 25 meV per atom above another structure of this formula, a measured one (COD 8104474) in space group C2/c."]}, "run_times": {"this_property": ["r²SCAN relaxation in a fixed cell for the elastic constants, 2 runs (8 atoms, 5×5×5 k-mesh, 4 steps): 10 s each on 16 vCPUs (Intel Xeon).", "r²SCAN relaxation in a fixed cell for the elastic constants, 3 runs (8 atoms, 5×5×5 k-mesh): from 11 s (3 steps) to 17 s (4 steps) on 4 vCPUs (Intel Xeon), summing to 44 s.", "Together these used 8.3 vCPU-minutes."]}}